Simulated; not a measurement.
{"formula": "LiZnPS4", "space_group": "I-4", "property": "electronic permittivity and Born charges", "method": {"name": "HSE06 perturbation theory, with the ions held, on the structure from r²SCAN", "program": "dft", "known_error": "In our tests of HSE06 on 19 crystals without moments, the electronic permittivity was typically 2% from the measured one, and at worst 35% too low."}, "notes": ["The indices and the reflectance, at normal incidence, hold well below the gap and above the vibrations, and the polarisability is by Clausius and Mossotti's relation. A single permittivity is a mean over directions, and the single index and the reflectance follow from the mean electronic permittivity. The principal indices are listed lowest first, and the birefringence is their spread.", "Tensors have x along a and y in the plane of a and b, and a Born tensor is that of the atom at its site's listed position, with a row for each direction of the field.", "The structure's stability wasn't tested in HSE06.", "The remaining notes are on the crystal's structure and ground state.", "The gap in r²SCAN is typically 20 to 30% too narrow, by our tests."], "caution": "Some of these results are doubtful; see the notes after them.", "structure": {"cell": {"a": 5.772, "c": 8.973}, "sites": [["Li", "2a", 0, 0, 0], ["Zn", "2b", 0, 0, 0.5], ["P", "2c", 0, 0.5, 0.25], ["S", "8g", 0.2095, 0.2764, 0.3659]], "relaxed_in": "r²SCAN", "starting_structure": "a measured one from the Crystallography Open Database"}, "values": {"electronic_permittivity": 4.35, "refractive_index": 2.08, "principal_refractive_indices": [2.082, 2.082, 2.09], "birefringence": 0.009, "reflectance_below_the_gap": 0.124, "electronic_polarisability_Å3_per_formula_unit": 18.8, "electronic_permittivity_tensor": [[4.33, 0, 0], [0, 4.33, 0], [0, 0, 4.37]], "born_charges_e": [{"site": "Li", "mean": 1.1, "tensor": [[1.13, 0.23, 0], [-0.23, 1.13, 0], [0, 0, 1.02]]}, {"site": "Zn", "mean": 2.1, "tensor": [[2.08, -0.53, 0], [0.53, 2.08, 0], [0, 0, 2.14]]}, {"site": "P", "mean": 2.8, "tensor": [[2.84, 0.72, 0], [-0.72, 2.84, 0], [0, 0, 2.73]]}, {"site": "S", "mean": -1.5, "tensor": [[-1.35, -0.01, -0.32], [0.21, -1.68, 0.57], [-0.37, 0.58, -1.47]]}]}, "ground_state": {"method": "r²SCAN", "program": "dft", "energy_above_hull_meV_per_atom": 0, "magnetic_order": "none"}, "notes_on_the_results": {"notes": ["Those differ slightly, which adds to the error of any difference between the runs, and can by itself fail a check.", "The field's first k-mesh was too coarse, so HSE06's response is from a finer one."]}, "run_times": {"this_property": ["HSE06 single point (7 atoms, 16 k-points): 7 s on 16 vCPUs (AMD EPYC).", "HSE06 DFPT permittivity and Born charges with their ground state (7 atoms, 16 k-points): 1.9 min on 16 vCPUs (AMD EPYC).", "HSE06 DFPT permittivity and Born charges with their ground state (7 atoms, 4×4×4 k-mesh, further k-points of its own for the field's response): 29 s on 16 vCPUs (AMD EPYC).", "Together these used 40 vCPU-minutes."]}}